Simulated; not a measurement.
{"molecule": "TeH(OSiMe3)", "what": "The cross section and rate for the ionisation of hydrido(trimethylsiloxo)tellurium by electrons, with its polarisability, in the gas", "formula": "C3H10OSiTe", "ligands": {"OSiMe3": "trimethylsiloxo"}, "about": "Each species is calculated as one molecule in vacuum, in its lowest form found. Molecules are chosen to fill series, and some have never been made.", "series": ["The ions of MH(OSiMe3), in the gas", "The ions of Te(OSiMe3)X, in the gas", "The ions of TeHX, in the gas"], "method": {"structure": "The lowest form found of the neutral, a singlet, from starts that the learned potential OrbMol-v2 proposed. It was relaxed in ωB97X-D3(BJ), in PySCF.", "cross_section": "The binary-encounter-Bethe (BEB) model of Kim and Rudd (Phys. Rev. A 50, 3954), a formula with no fitted constant, on the binding and kinetic energies of Hartree–Fock orbitals from PySCF 2.15.1. Those are in def2-TZVP. The level with the largest share (93%) of the orbital that ωB97X-D3(BJ)'s ion lacks is moved to ωB97M-V's vertical ionisation energy, as is any that lies above that, and the others keep Hartree–Fock's energies, which are often too deep. The rates depend strongly on those levels, so they're rougher than the peak. It's the total over all the ions that a collision gives, but leaves out excitation followed by autoionisation. Orbitals of like energies are listed together. Atoms beyond Ne have that basis uncontracted, and SBKJC core potentials, after Huo and Kim (Chem. Phys. Lett. 319, 576). Ionisation from those cores is left out.", "on_G₀W₀'s_levels": "The same sum, on ωB97X-D3(BJ)'s orbitals in that basis, with their binding energies from PySCF's G₀W₀ (density-fitted, by analytic continuation), and with no level moved. Each estimates a band of the photoelectron spectrum, without spin–orbit coupling, though beyond about 20 eV a real band often breaks up into satellites. Levels that DFT puts deeper than 40 eV only keep DFT's energies, and are marked so. A level's make-up is Löwdin's, in the free atoms' orbitals.", "dipole_and_polarisability": "ωB97M-V without its VV10 term, in PySCF, with all electrons in x2c-TZVPPall and diffuse functions. The polarisability is the electronic part alone, from the dipole in small static fields."}, "checks_against_measurements": ["On 13 measured peak cross sections of main-group molecules (etchants, CO2 and halides of Si, Ga, Ge and Sn), BEB on Hartree–Fock's levels is off by a mean of 1.54 Å² (20.6%), and it misses the limits that were set beforehand (20% in values, 50% in their differences, and 85% of those with the right sign). Its mean signed error is -9.8%, and its largest is 3.71 Å². Its differences between related molecules are 38% off, and 10 of the 11 that are clearly not zero have the right sign. On those 13, BEB on G₀W₀'s levels is off by 22.7%, and misses the limits too. On 7 more (alcohols, oxides of nitrogen and C2H2), which are too few to judge, the two are off by 12.5% and 20.6%, or 16.1% and 19.5% with a rough value for SiMe4.", "The rates, and the cross sections away from the peak, aren't checked.", "On 240 measured photoelectron bands up to 20 eV, of 50 small closed-shell molecules with no metal (matched in order), G₀W₀ is off by a mean of 0.24 eV (1.6%) and at most 1.0 eV, which passes the limit of 3% that was set beforehand. On 58 measured first bands of closed shells, many with heavy atoms, G₀W₀ is off by a mean of 0.15 eV (1.3%) and at most 0.5 eV, which passes the limit of 3% that was set beforehand. Radicals' aren't checked.", "On 16 measured polarisabilities (of hydrides, halides, three metallocenes and OsO4), ωB97M-V is off by a mean of 0.31 Å³ (3.6%), which passes the limit of 6% that was set beforehand, as do its trends. It had no case like this one, so this counts as unchecked."], "vertical_ionisation_energy_eV": {"ωB97M-V": 8.36, "PBE0-D3(BJ)": 8.25, "r²SCAN-D4": 8.17, "B2GP-PLYP-D3(BJ)": 8.28, "CCSD(T)": 8.36}, "Hartree–Fock_orbitals_[binding_eV,kinetic_eV,electrons]": [[8.4, 15.8, 2, "moved to the ionisation energy"], [11.3, 34.1, 2], [11.5, 32.1, 2], [12.1, 21.9, 2], [14.1, 38.9, 4], [14.4, 28.1, 4], [15.0, 27.5, 4], [15.5, 28.0, 4], [15.7, 28.5, 2], [17.8, 34.1, 2], [22.4, 18.5, 2], [25.1, 32.9, 4], [26.2, 29.3, 2], [35.5, 69.2, 2], [304.7, 435.9, 6], [559.1, 794.5, 2]], "BEB_cross_section_Å²": {"10 eV": 0.499, "12 eV": 1.18, "15 eV": 2.89, "20 eV": 7.1, "30 eV": 12.9, "50 eV": 17.3, "70 eV": 18.1, "100 eV": 17.4, "200 eV": 13.5, "500 eV": 7.76, "1000 eV": 4.67}, "its_peak": {"eV": 70, "Å²": 18.1}, "BEB_rate_coefficient_for_Maxwellian_electrons_m³_per_s": {"kT = 2 eV": {"value": 6.8e-16, "with_the_methods'_highest_and_lowest_ionisation_energies": [6.8e-16, 7.5e-16]}, "kT = 3 eV": {"value": 4.6e-15, "with_the_methods'_highest_and_lowest_ionisation_energies": [4.6e-15, 4.8e-15]}, "kT = 5 eV": {"value": 2.7e-14, "with_the_methods'_highest_and_lowest_ionisation_energies": [2.7e-14, 2.8e-14]}, "kT = 10 eV": {"value": 1.3e-13, "with_the_methods'_highest_and_lowest_ionisation_energies": [1.3e-13, 1.3e-13]}}, "on_G₀W₀'s_levels": {"G₀W₀_levels_[binding_eV,kinetic_eV,electrons,make-up]": [[8.3, 18.2, 2, "89% Te 5p"], [10.4, 40.2, 2, "42% C 2p, 32% O 2p"], [10.7, 33.2, 2, "62% C 2p"], [11.5, 26.5, 2, "25% C 2p, 24% Te 5p"], [12.7, 42.5, 2, "48% O 2p, 26% C 2p"], [12.8, 36.9, 2, "36% O 2p, 26% C 2p"], [13.5, 28.5, 4, "50% C 2p, 36% H 1s"], [14.1, 27.3, 4, "51% C 2p, 32% H 1s"], [14.5, 26.6, 4, "48% C 2p, 26% H 1s"], [14.7, 25.5, 2, "49% C 2p, 25% H 1s"], [16.1, 32.4, 2, "31% O 2p, 27% C 2p"], [20.1, 19.4, 2, "63% Te 5s"], [22.1, 33.6, 4, "51% C 2s, 36% H 1s"], [23.0, 29.4, 2, "48% C 2s, 32% H 1s"], [29.8, 68.3, 2, "74% O 2s"], [278.8, 435.5, 6, "99% C 1s", "DFT's"], [522.7, 793.9, 2, "100% O 1s", "DFT's"]], "BEB_cross_section_Å²": {"10 eV": 0.512, "12 eV": 1.42, "15 eV": 3.7, "20 eV": 8.5, "30 eV": 14.9, "50 eV": 19.6, "70 eV": 20.2, "100 eV": 19.3, "200 eV": 14.9, "500 eV": 8.51, "1000 eV": 5.1}, "its_peak": {"eV": 67, "Å²": 20.3}, "BEB_rate_coefficient_for_Maxwellian_electrons_m³_per_s": {"kT = 2 eV": 8e-16, "kT = 3 eV": 5.5e-15, "kT = 5 eV": 3.2e-14, "kT = 10 eV": 1.5e-13}, "agreement": "Its first level, at 8.26 eV, is 1% below ωB97M-V's vertical ionisation energy without its spin–orbit shift. Its peak is 12% above that on Hartree–Fock's levels, and its rate at kT = 3 eV is 20% above theirs."}, "in_ωB97M-V": {"dipole_moment_D": 1.07, "mean_polarisability_Å³": 15.7}, "atoms_in_ωB97X-D3(BJ)_Å": "Te 0.000 0.000 0.000; H -1.166 -1.181 0.039; C 0.311 -2.459 -2.799; Si 0.800 -0.666 -2.986; C 0.360 -0.030 -4.681; C 2.626 -0.466 -2.653; O -0.080 0.273 -1.924; H 0.836 -3.080 -3.543; H -0.772 -2.593 -2.949; H 0.570 -2.844 -1.800; H 0.899 -0.590 -5.462; H -0.720 -0.133 -4.871; H 0.622 1.035 -4.780; H 2.931 0.589 -2.740; H 3.217 -1.050 -3.378; H 2.891 -0.818 -1.644", "run_times": ["ωB97X-D3(BJ) relaxations of a neutral species, with its vibrations, and its single points in four functionals and with spin–orbit coupling, and its ions at that structure, its Hartree–Fock orbitals and its dipole in small fields, in PySCF (16 atoms): 637 s on 8 vCPUs (AMD EPYC).", "ωB97X-D3(BJ) single points of a neutral and its cation, with the neutral's Hartree–Fock orbitals and G0W0 levels, in PySCF (16 atoms): 167 s on 8 vCPUs (AMD EPYC)."]}